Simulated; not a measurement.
{"formula": "Na2CrSe3", "space_group": "C2/m", "property": "Bader charges", "method": {"name": "r²SCAN, with Bader's analysis of the density", "program": "our DFT code", "known_error": "In our tests on over 100 crystals, our DFT code's and VASP's mean charges of an element differed by 0.01 e in the median, and by about 0.3 e at most, in perchlorates, where our DFT code's match a calculation with all the electrons."}, "notes": ["Sites are numbered by element in the order of the structure's list, and are given only where an element's atoms differ by 0.05 e or more.", "A Bader charge is not an oxidation state: in a salt it's usually smaller, and in an alloy it also counts how the atoms share the space.", "Our own script averages the atoms' charges, and gives any maximum of the density on a bond between two like atoms of a non-metal or metalloid to those atoms.", "Electrons between the atoms, as in an electride, count as an atom's unless the density has a maximum there.", "The remaining notes are on the crystal's structure and ground state.", "Without a U, r²SCAN can turn an insulating sulfide or selenide with moments into a metal, as r²SCAN did GaV₄S₈ in our tests, though most such metals had no gap in HSE06 either.", "r²SCAN can give a metal moments that are too large, or that the real one lacks, and can choose the wrong order."], "values": {"mean_charges_e": {"Na": 0.84, "Cr": 1.28, "Se": -0.99}, "charges_of_unlike_sites_e": {"Se1": -1.02, "Se2": -0.97}, "mean_basin_volumes_Å3": {"Na": 9.4, "Cr": 10.7, "Se": 33.9}}, "structure": {"cell": {"a": 6.63, "b": 11.534, "c": 7.223, "beta": 108.31}, "sites": [["Na", "2a", 0, 0, 0], ["Na", "2d", 0, 0.5, 0.5], ["Na", "4g", 0, 0.3467, 0], ["Cr", "4h", 0, 0.1678, 0.5], ["Se", "4i", 0.1987, 0, 0.7092], ["Se", "8j", 0.2414, 0.1873, 0.2888]], "relaxed_in": "r²SCAN", "starting_structure": "a calculated one from the Alexandria database"}, "ground_state": {"method": "r²SCAN", "program": "our DFT code", "energy_above_hull_meV_per_atom": 100, "magnetic_order": "ferromagnetic"}, "run_times": {"this_property": ["Our DFT code, r²SCAN single point with Bader charges (12 atoms, 8×8×8 k-mesh, spin-polarised): 91 s on 16 vCPUs (Intel Xeon)."]}}